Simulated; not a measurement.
{"formula": "ScMg5", "space_group": "Cmmm", "property": "Bader charges", "method": {"name": "r²SCAN, with Bader's analysis of the density", "program": "our DFT code", "known_error": "In our tests on over 100 crystals, our DFT code's and VASP's mean charges of an element differed by 0.01 e in the median, and by about 0.3 e at most, in perchlorates, where our DFT code's match a calculation with all the electrons."}, "notes": ["Sites are numbered by element in the order of the structure's list, and are given only where an element's atoms differ by 0.05 e or more.", "A Bader charge is not an oxidation state: in a salt it's usually smaller, and in an alloy it also counts how the atoms share the space.", "Our own script averages the atoms' charges, and gives any maximum of the density on a bond between two like atoms of a non-metal or metalloid to those atoms.", "Electrons between the atoms, as in an electride, count as an atom's unless the density has a maximum there."], "structure": {"cell": {"a": 3.932, "b": 14.374, "c": 4.832}, "sites": [["Sc", "2a", 0, 0, 0], ["Mg", "2c", 0.5, 0, 0.5], ["Mg", "4i", 0, 0.3312, 0], ["Mg", "4j", 0, 0.1635, 0.5]], "relaxed_in": "r²SCAN", "starting_structure": "a calculated one from the Materials Project"}, "values": {"mean_charges_e": {"Sc": 0.9, "Mg": -0.18}, "charges_of_unlike_sites_e": {"Mg1": 0.09, "Mg2": -0.23, "Mg3": -0.27}, "mean_basin_volumes_Å3": {"Sc": 18.3, "Mg": 23.6}}, "ground_state": {"method": "r²SCAN", "program": "our DFT code", "energy_above_hull_meV_per_atom": 8, "magnetic_order": "none"}, "notes_on_the_results": {"notes": ["The remaining notes are on the crystal's structure and ground state.", "The crystal's relaxation began in space group Amm2 with 6 atoms in the primitive cell, and ended within 0.03 Å of the higher symmetry of space group Cmmm."]}, "run_times": {"this_property": ["Our DFT code, r²SCAN single point with Bader charges (6 atoms, 640 k-points): 21 s on 4 vCPUs (Intel Xeon)."]}}